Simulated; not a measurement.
{"formula": "Rb2AgFeF6", "space_group": "Fm-3m", "property": "orbital make-up of the electronic states", "method": {"name": "r²SCAN+U (U = 2.5 eV on Fe), with Löwdin's projections of the states", "program": "our DFT code", "known_error": "In our tests on eleven compounds of Cr to Ni, VASP's U, which acts on other orbitals than our DFT code's, gave the d states 1 to 9 points more of the valence edge, in one made the lowest empty state another band's, and moved the d states' centre up by up to 0.4 eV and the anion's p down by up to 0.6 in the five where those were compared, while another choice of orbitals often changes a share by 10 to 60% of itself."}, "notes": ["Our DFT code projects the states on free atoms' orbitals, made orthogonal by Löwdin's method, and our own script averages over energy, so counts and shares are approximate.", "A shell's centre is the mean energy of the middle 80% of its filled states, over all its element's atoms, and its marks are the means around their 10% and 90% points. Its count includes its share of the bonds, so a formally empty shell has one too.", "What a shell has below the lowest energy that is counted, as in the 2s bands of N, O and F, is left out, so its count can be short.", "Energies are from the valence-band top, and states are counted down to −12 eV, or −17 for Rb 4p. A shell may have gaps between its marks, so its centre is a mean and needn't be a level. Weight in a distant band can pull a mark far out, and the centre too.", "The U lowers the filled states of the shell that it acts on and raises the empty ones, so these figures depend on its size.", "The shares of the highest filled and the lowest empty state are means over any states that are degenerate with them. Those within 0.3 eV can differ, since a flatter band nearby can outweigh that state.", "The rest of the states lies in shells that aren't named, such as most elements' outer s, or in no orbital, as between the atoms. Most metals' empty p shells aren't projected on, so their neighbours' counts and shares take in part of that weight.", "These states are calculated without spin–orbit coupling, which would split Rb 4p.", "The remaining notes are on the crystal's structure and ground state.", "In our tests on five chlorides and bromides, the gap in r²SCAN with a U was up to 1.5 eV too narrow. We have tested no fluoride, whose gap may be several eV too narrow.", "r²SCAN+U can choose the wrong magnetic order, or give one to a crystal that really has none."], "structure": {"cell": {"a": 8.665}, "sites": [["Rb", "8c", 0.25, 0.25, 0.25], ["Ag", "4a", 0, 0, 0], ["Fe", "4b", 0.5, 0.5, 0.5], ["F", "24e", 0.2759, 0, 0]], "relaxed_in": "r²SCAN+U (U = 2.5 eV on Fe)", "starting_structure": "a calculated one from the Alexandria database"}, "values": {"filled_shells": {"Rb 4p": {"electrons_per_atom": 6.0, "centre_eV": -9.63, "lower_mark_eV": -9.8, "upper_mark_eV": -9.5}, "Ag 4d": {"electrons_per_atom": 9.9, "centre_eV": -1.13, "lower_mark_eV": -3.0, "upper_mark_eV": -0.4}, "Fe 3d": {"electrons_per_atom": 5.5, "centre_eV": -6.73, "lower_mark_eV": -8.0, "upper_mark_eV": -2.9}, "F 2p": {"electrons_per_atom": 5.7, "centre_eV": -4.01, "lower_mark_eV": -5.7, "upper_mark_eV": -2.9}}, "shares_within_0.3_eV_of_the_valence_band_top_percent": {"Ag 4d": 69, "F 2p": 25, "Fe 3d": 4, "the rest": 1}, "shares_within_0.3_eV_of_the_conduction_band_bottom_percent": {"Fe 3d": 92, "F 2p": 8, "the rest": 1}, "shares_of_the_highest_filled_state_percent": {"Ag 4d": 62, "F 2p": 32, "Fe 3d": 5, "the rest": 1}, "shares_of_the_lowest_empty_state_percent": {"Fe 3d": 92, "F 2p": 7, "the rest": 1}}, "ground_state": {"method": "r²SCAN+U", "program": "our DFT code", "energy_above_hull_meV_per_atom": 0, "magnetic_order": "antiferromagnetic"}, "notes_on_the_results": {"notes": ["The highest energy at which Rb 4p holds most of the states is −9.47 eV, and the next band begins 1.45 eV above that."]}, "run_times": {"this_property": ["Our DFT code, r²SCAN+U single point with density of states (20 atoms, 48 k-points, 567-point k-mesh for the density of states, spin-polarised): 70 s on 16 vCPUs (Intel Xeon)."]}}